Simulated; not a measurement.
{"formula": "KY3F10", "space_group": "Fm-3m", "property": "point defect", "of": {"defect": "interstitial H"}, "method": {"name": "DD-RSH-CAM supercell at one k-point, with the atoms held where r²SCAN left them after a search in PBEsol, and corrected for its size", "program": "VASP 6.6.1, with our DFT code for the band gap and the permittivities, and pydefect 0.10.1 for the correction", "known_error": "Hydrogen's levels were 0.13 eV from measured ones on average in eight semiconductors, though in wide gaps it came out deep where a shallow state is also seen."}, "notes": ["Charges from +1 to −1 were calculated, in a supercell of 112 atoms whose images lie 11.5 Å apart. There, at one mean-value k-point, away from Γ, VASP relaxed twelve defect structures with PBEsol, and then, with r²SCAN, the best at each charge that the defect held. A relaxation stops, often at its first step in the second functional, once it is predicted to gain under 4 meV more in the first or 8 meV in the second, and that gain is counted. One that runs out of steps may have up to 50 meV left. The size correction (after Kumagai and Oba) uses a static permittivity of 9.4.", "Only its likeliest places were calculated, so a lower one may have been missed. Only the nearest neighbours are listed, so longer bonds may be left out.", "In our tests on seven alkali halides, DD-RSH-CAM's gap was within 0.45 eV of the measured one in five, and 0.8 and 1.3 eV too wide in the two fluorides. So this gap may be too wide, and levels may lie nearer one edge or both than is given.", "The remaining notes are on the crystal's structure and ground state.", "The gap of a halide in r²SCAN is typically 25 to 35% too narrow, by our tests."], "caution": "Some of these results are doubtful; see the notes after them.", "values": {"host_band_gap_eV": 12.86, "stable_charges": [1, -1], "transition_levels": [{"charges": "+1/-1", "above_valence_band_eV": 8.73, "below_conduction_band_eV": 4.14}]}, "structure": {"cell": {"a": 11.54}, "sites": [["K", "8c", 0.25, 0.25, 0.25], ["Y", "24e", 0.2599, 0, 0], ["F", "32f", 0.3879, 0.3879, 0.3879], ["F", "48h", 0, 0.1659, 0.1659]], "relaxed_in": "r²SCAN", "starting_structure": "a measured one from the Crystallography Open Database"}, "ground_state": {"method": "r²SCAN", "program": "our DFT code", "energy_above_hull_meV_per_atom": 0, "magnetic_order": "none"}, "notes_on_the_results": {"notes": ["VASP then ran DD-RSH-CAM on three of the defect's structures and on the perfect cell, with the atoms held. Those are the states that were stable in r²SCAN or might become so, and the hybrid hasn't tested any other charge. The valence-band top is the perfect cell's highest level, moved by r²SCAN's step from its k-point to the true top, and the gap of 12.9 eV is DD-RSH-CAM's by our DFT code. DD-RSH-CAM's share of exact exchange falls from 100% at short range to 43% at long range, which is the inverse of the crystal's electronic permittivity, and is half way between at 0.3 Å.", "As the Fermi level rises through the gap, the defect's charge goes from +1 to −1. (+1/−1) lies 8.73 eV above the valence-band top and 4.14 eV below the conduction-band bottom. It takes more than one electron at once (negative U), and there the charge 0 lies 1.12 eV higher.", "Counting from the valence-band top, the study from r²SCAN's energies, in HSE06's gap of 9.2 eV, has (+1/−1) at 5.84 eV. That puts (+1/−1) 3.32 eV below HSE06's conduction-band bottom.", "At a charge of +1, it has 2 F at 1.13 Å. At a charge of −1, it has 5 Y at 2.51 to 3.05 Å and 12 F at 2.63 to 3.06 Å.", "At a charge of +1, DD-RSH-CAM leaves a force of 0.7 eV/Å, net of any in the perfect cell, on an atom, so that state might gain up to some tenths of an eV by relaxing."]}, "run_times": {"this_property": ["Our DFT code, r²SCAN DFPT permittivity and Born charges with their ground state (28 atoms, 3×3×3 k-mesh, further k-points of its own for the field's response): 13 s on 16 vCPUs (AMD EPYC).", "Our DFT code, RPA@r²SCAN dielectric matrix at one q-point with its ground state (28 atoms, 1 k-point, 1,603 empty bands, 150 eV screening cutoff): 23 s on 16 vCPUs (AMD EPYC).", "Our DFT code, DD-RSH-CAM single point (28 atoms, 16 k-points): 49 s on 16 vCPUs (Intel Xeon).", "Our DFT code, r²SCAN single point (28 atoms, 3×3×3 k-mesh): 7 s on 4 vCPUs (AMD EPYC).", "Our DFT code, HSE06 single point (28 atoms, 16 k-points): 31 s on 16 vCPUs (AMD EPYC).", "Our DFT code, r²SCAN single point with band energies (28 atoms, 4×4×4 k-mesh, bands at 4 k-points): 10 s on 4 vCPUs (AMD EPYC).", "Our DFT code, r²SCAN DFPT Γ-point phonons, permittivity and Born charges with their ground state (28 atoms, 3×3×3 k-mesh, further k-points of its own for the field's response): 38 s on 16 vCPUs (AMD EPYC).", "pydefect, finite-size charge corrections, 14 runs: 2 to 3 s each on 4 vCPUs, summing to 29 s.", "Its runs, timed or not, include those on the perfect crystal, and the semilocal search for the defect's structures."]}}